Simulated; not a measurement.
{"property": "adsorption energy", "adsorbate": "Ru(chd)(CO)3", "adsorbate_name": "tricarbonyl(1,3-cyclohexadiene)ruthenium", "adsorbate_formula": "C9H8O3Ru", "surface": "α-cristobalite SiO₂(101) with 4.9 single silanols per nm²", "series": ["Adsorption of compounds of Ru on α-cristobalite SiO₂(101) with 4.9 single silanols per nm², changing the ligands", "Adsorption of Ru(chd)(CO)3 on hydroxylated crystalline oxides, changing the oxide", "Adsorption of Ru(chd)(CO)3 on the metals, nitrides and oxides that meet in selective deposition, changing the surface"], "definition": "The energy of the slab with one adsorbate, less those of the relaxed clean slab and the free adsorbate, so that a negative one means binding. It has no zero-point, thermal or spin–orbit term.", "method": "Plane-wave PAW DFT, with a dipole correction and Gaussian smearing of 0.01 eV, extrapolated to none. r²SCAN+rVV10 relaxed the slabs at a cutoff of 570 eV with the Γ point. rev-vdW-DF2, RPBE-D3, HSE06-D3 and ωB97M-V are self-consistent single points on those structures, at 510 eV (570 for ωB97M-V). D3 is the dftd3 library's, with zero damping for RPBE and Becke–Johnson damping for HSE06. The free adsorbate is in a box, at Γ, relaxed from a conformer that the learned potential OrbMol chose. The DFT code's cutoffs are the middle of a smooth edge, and its single points have its search for lower electronic states. The slab's runs have no spin, and that with the adsorbate was tested for a magnetic state.", "slab": "The slab was cut from the bulk crystal, with two sheets of tetrahedra. Its lowest layers are held at the bulk's places, and their cut bonds are capped with H. Its top was annealed with the learned potential PET-MAD-S 1.6, and r²SCAN+rVV10 then chose among several forms. Its cell has 64 O, 32 Si and 16 H, and one adsorbate on one side, which is 0.61 per nm².", "search": "The learned potential PET-MAD with D3 and another learned potential proposed poses from 240 starts and 48 further moves. DFT took a few steps in 14 trials, and went on to relax 4. The search was for the whole molecule, and didn't look for its reactions, whose products may lie much lower. A further search with PET-MAD, from 80 more starts, let the molecule's ligands slip on its metal, and DFT's trials include its best whole poses. Starts were put in contact, so a barrier may lie between the gas and a structure here.", "known_errors": "Against 14 measured energies of small molecules on hydroxylated silica, r²SCAN+rVV10 failed our check. It missed them by 0.51 eV on average (95% of their mean), mostly binding too strongly, and changes between like cases by 0.30 eV (326%). The other methods' errors in the energies were 83% in rev-vdW-DF2, 78% in RPBE-D3, 101% in HSE06-D3 and 93% in ωB97M-V. All but one of those cases set a powder against the best site of a small patch of glass, which has deep hollows and strained Si. They leave out additions across a Si–O bond, by a rule made after the first results. On quartz, the one crystal, r²SCAN+rVV10's error was 5%. None of those adsorbates had Ru. In 76 adsorptions of molecules on silicon and, less often, its oxide and nitride, mostly weak ones, the mean differences from our values corrected to CCSD(T) were 8% (0.05 eV) for r²SCAN+rVV10, 10% for rev-vdW-DF2, 12% for ωB97M-V, 15% for RPBE-D3 and 17% for HSE06-D3. In 70 random cases, two searches that were at least as thorough as this one differed by over 0.05 eV in five (by up to 1.2 eV, or about 50%), and in a sixth only one of them found a minimum with the molecule whole. So a lower structure is missed in a few per cent or more. In 25 cases, 1.3 to 2 times the area moved the energy by 0.02 eV on average (1%), and 0.19 at most. In 27 cases on nine crystalline faces, a slab half as thick again moved it by 0.01 eV on average (1%) and 0.08 at most, but on rutile TiO₂(110) the thickness moved it by up to 0.3 eV (12%).", "adsorption_energy_eV": {"r²SCAN+rVV10": -0.68, "rev-vdW-DF2": -0.57, "RPBE-D3": -0.58, "HSE06-D3": -0.73, "ωB97M-V": -0.7}, "agreement": "The 5 functionals agree on the sign. They span 0.16 eV, or 24% of r²SCAN+rVV10's value.", "log10_of_the_desorption_rate_per_s": {"about": "Only an estimate, which takes the binding energy for the barrier. Its prefactor of 1e16 per second is assumed, and could be off by two or three powers of ten. Each 0.1 eV of error in the energy is about another, and r²SCAN+rVV10 mostly binds too strongly, so the true rate is probably higher, and may lie outside the range. A reaction may come first.", "150 °C": {"r²SCAN+rVV10": 8, "range_over_the_functionals": [7, 9]}, "300 °C": {"r²SCAN+rVV10": 10, "range_over_the_functionals": [10, 11]}}, "in_r²SCAN+rVV10": {"geometry": {"about": "A bond here is a distance within 0.4 Å of the sum of two covalent radii, or 0.3 Å with H.", "binding": "No atom of it is within bonding distance of the surface. It accepts 1 hydrogen bond.", "hydrogen_bonds_ang": [{"surface O–H···O": 2.09}], "height_of_its_lowest_C_over_the_outermost_O_ang": 0.83, "its_most_changed_bonds_free_and_adsorbed_ang": {"Ru–C": [[2.224, 2.243], [2.223, 2.234], [1.914, 1.904], [1.907, 1.914]]}, "largest_move_in_the_slab_but_for_H_ang": {"O": 0.4}, "shortest_distance_to_its_periodic_images_ang": 6.64}, "parts_of_the_energy_eV": {"straining_the_slab": 0.12, "straining_the_adsorbate": 0.02, "joining_the_two_in_those_shapes": -0.82}, "rVV10's_term_within_the_whole_eV": -0.41, "bader_charges_e": {"net_on_the_adsorbate's_atoms": 0.04, "at_its_closest_bonds_before_and_after": {"surface H (which had bonds to 1 O)": [0.62, 0.64], "adsorbate O (which had bonds to 1 C)": [-1.19, -1.21]}}, "dipole_of_the_free_adsorbate_debye": 3.11, "shift_of_the_vacuum_level_on_adsorption_eV": 0.06, "other_relaxed_structures": [{"binding": "No atom of it is within bonding distance of the surface, and it has no ordinary hydrogen bond.", "energy_from_the_same_zero_eV": -0.62}], "structure": {"about": "In Å, from the slab's nearest atom, with z along the outward normal.", "cell_ang": [[12.857, 0.0, 0.0], [-2.052, 12.692, 0.0], [0.0, 0.0, 29.0]], "adsorbate": ["Ru 1.90 3.52 2.48", "C 4.45 5.27 2.72", "C 4.95 3.95 2.13", "C 3.84 3.21 1.42", "C 2.93 3.93 0.59", "C 2.47 5.16 1.14", "C 2.98 5.48 2.43", "H 5.01 6.12 2.31", "H 4.61 5.30 3.80", "H 5.76 4.14 1.40", "H 5.38 3.32 2.90", "H 4.08 2.20 1.11", "H 2.54 3.55 -0.34", "H 1.70 5.74 0.64", "H 2.51 6.32 2.94", "C 2.61 3.06 4.20", "O 3.10 2.82 5.21", "C 1.17 1.82 2.03", "O 0.75 0.78 1.79", "C 0.21 4.25 3.02", "O -0.78 4.71 3.36"], "nearest_atoms_of_the_slab": ["H 0.00 0.00 0.00", "O 0.76 5.13 -1.61", "O 1.90 1.76 -2.03", "H -0.05 3.44 0.46", "O 3.01 0.17 -0.25", "O 3.27 5.27 -2.33", "H 5.97 6.30 -0.30", "O 4.48 1.89 -1.62", "O 5.05 6.32 -0.62", "O -0.77 -0.18 -0.55", "Si 3.22 0.88 -1.69", "Si 1.80 5.89 -2.58", "O 1.92 7.46 -2.19", "O -0.78 3.52 -0.17", "Si -0.51 4.12 -1.64", "H 3.08 -0.79 -0.20", "Si 4.82 5.62 -2.08", "O 5.63 4.23 -2.17", "H 8.65 5.72 -0.03", "H 4.84 8.81 -0.12", "O 8.72 3.07 -0.60", "O -0.29 2.96 -2.76", "Si 0.70 1.74 -3.12", "O 8.20 6.54 -0.27", "Si 5.52 2.67 -2.57"]}}, "orbital_levels_from_the_vacuum_eV": {"about": "A thin slab's edges differ from a thick crystal's, and may be those of either face. An empty level within 1.2 eV of the vacuum is left out.", "r²SCAN+rVV10": {"clean_slab_over_the_whole_zone": {"highest_filled": -8.31, "lowest_empty": -1.59}, "free_adsorbate": {"highest_filled": -5.76, "lowest_empty": -1.55}, "with_the_adsorbate_on_the_mesh": {"highest_filled": -6.04, "lowest_empty": -1.97, "shares_of_those_on_the_adsorbate": [0.94, 0.89]}}, "HSE06": {"clean_slab_over_the_whole_zone": {"highest_filled": -9.17, "lowest_empty": -1.4}, "free_adsorbate": {"highest_filled": -6.18}, "with_the_adsorbate_on_the_mesh": {"highest_filled": -6.43, "lowest_empty": -1.58, "shares_of_those_on_the_adsorbate": [0.94, 0.63]}}}, "runs_below": "They are those on the slab with its adsorbate, and any that ran out of memory. The references' had like inputs, and are left out with their warnings. The first steps were stopped after six on purpose, which the DFT code can call a failure.", "run_times": ["relaxations with a learned potential, and not DFT (133 atoms): 50 s on one shared H100.", "search for poses with the learned potential PET-MAD-S 1.6.0 and D3, 2 runs (133 atoms): 1,321 to 1,733 s each on 16 vCPUs (AMD EPYC, Intel Xeon).", "r²SCAN+rVV10 first steps from several poses in the DFT code, 4 runs (133 atoms): 183 to 688 s each on 8 vCPUs (AMD EPYC, Intel Xeon).", "r²SCAN+rVV10 relaxation, 6 runs (133 atoms): 316 to 1,085 s each on 8 vCPUs (AMD EPYC, Intel Xeon).", "run in the DFT code that needed more memory, 3 runs: 162 to 168 s each on 8 vCPUs (AMD EPYC).", "r²SCAN+rVV10 single point, 3 runs (133 atoms): 121 to 157 s each on 16 vCPUs (AMD EPYC).", "rev-vdW-DF2 and RPBE single points (133 atoms): 100 s on 8 vCPUs (Intel Xeon).", "HSE06 single point (133 atoms): 15 s on one H200.", "ωB97M-V single point (133 atoms): 21 s on one H200."]}